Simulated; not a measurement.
{"material": "amorphous SiO₂/largely crystalline HfO₂ with an oxide layer of 50% Al and 50% Zr", "family": "dipole layers between amorphous silica and largely crystalline hafnia", "design": {"dopant": "Al", "codopant": "Zr", "share": 50}, "added_cations_1e14_per_cm2": {"Al": 3.63, "Zr": 3.63}, "method": "Learned potentials made this structure. NEP89 quenched the two films, and PET-MAD relaxed them, and then, with every mass set to 25 u, melted the middle of the stack at 5000 K, held it at 3200 K for 4.5 ps, cooled it to 1400 K in 9 ps and then to 100 K, and relaxed it. r²SCAN at 500 eV (PAW, Γ point, dipole correction) then relaxed it for up to 12 steps, towards 0.12 eV/Å. Atoms tagged 0 stayed where the potentials put them, and those tagged 2 moved as one body. The undoped stacks' and crystalline oxides' values were calculated beforehand in the DFT code, with the same PAW files. A threshold shift is the vacuum step of a blank, which is the same stack with a layer of HfO₂, less this stack's.", "check_against_measurements": "This method missed its check: for six elements, differences between mean shifts were 0.32 V off, where 0.25 was allowed and predicting no change gives 0.44. That supports a large change's direction, and not its size. The other quantities are unchecked. Measured with Al alone, in other stacks: +40 mV for each 10¹⁴/cm² (Suarez-Segovia et al., IEEE Electron Device Letters), and +0.12 V for 0.56 nm of its oxide (Zheng et al., IEEE Transactions on Electron Devices, 2022). No measured shift was compared for Zr.", "limits": "There is no silicon channel, gate metal or fixed charge, and the layer was put at the interface by hand. The potentials have no explicit long-range electrostatics. PET-MAD's energies favour large dipoles more than r²SCAN's do, so it probably exaggerates differences between layers. The slab's free faces can set its gap. The melt's height is fixed by an assumed volume for each oxide, which the added thickness mostly repeats.", "note": "This is one small glass. Its step scatters from glass to glass by 0.6 to 1.2 V, depending on the layer, so only the mean of many is a prediction. A state's shares are as the DFT code divides it among the atoms, and another division would give other shares.", "zero_of_the_shifts": "The blank only adds HfO₂ to HfO₂, which should shift nothing, yet its vacuum step lies 0.26 ± 0.05 V from that of the stack with no layer, for an unknown cause. So the zero of these shifts is unsure by about that much, and those from the blank were mostly more negative than the measured ones.", "threshold_shift_of_all_cells_V": {"mean": 0.092, "standard_error": 0.076, "cells": 128, "mean_from_the_stack_with_no_layer": 0.357}, "r2SCAN": {"vacuum_step_hafnia_less_silica_eV": -2.518, "slab_gap_eV": 3.716, "highest_filled_state_shares": {"Si": 0.03, "O": 0.96, "Hf": 0.0, "Al": 0.01, "Zr": 0.0}, "lowest_empty_state_shares": {"Si": 0.0, "O": 0.4, "Hf": 0.57, "Al": 0.0, "Zr": 0.03}, "threshold_shift_V": 0.918, "largest_force_left_eV_per_angstrom": 0.081, "dopants": {"Al": {"effective_coordination_number": 4.01, "oxygen_bond_angstrom": 1.778, "share_of_its_oxygens_on_Si": 0.15, "share_of_its_oxygens_on_Hf": 0.54}, "Zr": {"effective_coordination_number": 4.4, "oxygen_bond_angstrom": 2.015, "share_of_its_oxygens_on_Si": 0.38, "share_of_its_oxygens_on_Hf": 0.38}}, "Si_O_Si_bridges": 44, "oxygens_on_one_Si": 8, "O_O_bonds": 0}, "structure_from_the_learned_potentials": {"cell_angstrom": [10.5, 10.5, 29.0], "elements": "Si Si Si Si O Si O O O O O O O O Si O Si O O O O Si Si O Si O Si Si O Si O Si O O Si O O Si Si O Si O O O Si O Si O O O O O O O O Si O O O Si O O O O O O Si O O O Si O O O O Hf Hf Hf O O Hf O Hf O Hf O O Hf O O Hf Hf O O Hf Hf O O Hf Hf O O O O Hf O O Hf O Hf O O Hf O O O O O O O Hf O O O O Hf Hf O O O O O Hf Hf O O O O O O O O Hf Hf O Al Zr O O O O Al O O Al O Al Zr Zr O O O Zr O O O", "tags": "1011010101001010100110011001000000101001000111001101111100101101010111101222222221111221111221211111112211122121212122121112112122111222121222221111111111111111111111", "positions_angstrom": [[5.777, 0.24, 11.317], [0.029, 0.477, 6.322], [3.526, 5.163, 13.36], [2.425, 1.934, 10.152], [0.359, 4.674, 5.683], [7.428, 2.707, 11.001], [9.82, 3.483, 7.705], [8.52, 0.356, 12.859], [0.684, 6.24, 7.893], [6.61, 9.412, 11.74], [0.181, 1.954, 5.671], [3.672, 9.9, 7.974], [10.207, 7.439, 10.199], [10.15, 7.222, 5.694], [4.829, 3.789, 9.615], [7.643, 7.976, 5.772], [10.334, 6.129, 9.267], [6.54, 6.491, 7.57], [8.519, 3.264, 5.402], [4.879, 10.443, 10.038], [0.944, 9.024, 11.88], [5.299, 6.483, 8.582], [2.772, 0.63, 7.373], [5.111, 5.606, 13.389], [8.213, 9.768, 11.723], [7.267, 3.893, 7.624], [9.726, 9.904, 8.843], [1.292, 4.354, 11.461], [4.418, 3.445, 8.074], [9.18, 8.419, 6.199], [9.658, 9.838, 5.523], [4.358, 3.107, 6.503], [4.987, 6.878, 5.491], [2.139, 1.494, 8.601], [10.015, 5.402, 13.397], [1.559, 10.446, 6.531], [6.991, 1.17, 10.774], [0.732, 6.16, 6.263], [6.57, 6.749, 5.982], [5.262, 7.996, 9.159], [3.713, 6.039, 6.154], [9.44, 8.628, 7.818], [3.912, 6.239, 7.758], [6.169, 3.476, 10.399], [4.199, 9.187, 9.32], [2.945, 8.641, 10.189], [8.556, 4.02, 8.579], [9.779, 0.637, 7.767], [3.437, 3.581, 13.684], [0.271, 6.703, 12.78], [2.232, 6.563, 5.761], [1.336, 2.858, 10.864], [5.039, 5.409, 9.744], [8.886, 8.379, 12.233], [8.59, 3.148, 9.946], [10.324, 7.86, 11.767], [7.074, 5.351, 5.331], [8.817, 5.601, 8.902], [8.442, 5.508, 13.05], [9.993, 3.36, 6.094], [0.666, 5.142, 10.212], [2.635, 5.17, 11.961], [3.708, 4.437, 5.806], [0.756, 9.791, 9.357], [3.584, 1.677, 6.414], [0.266, 4.16, 12.712], [7.146, 3.866, 6.0], [3.751, 2.849, 10.373], [2.377, 0.565, 11.018], [8.806, 9.979, 10.166], [1.738, 9.634, 10.622], [5.812, 2.971, 5.77], [0.68, 5.437, 19.942], [0.716, 6.59, 23.616], [7.72, 6.59, 23.609], [4.219, 10.471, 22.138], [5.968, 2.636, 23.239], [7.719, 10.473, 22.14], [5.969, 4.106, 21.846], [9.471, 6.635, 21.653], [9.468, 2.635, 23.245], [7.711, 0.191, 20.019], [4.202, 9.624, 18.407], [4.483, 2.884, 19.566], [0.523, 9.446, 17.948], [5.97, 6.634, 21.653], [9.47, 4.107, 21.854], [4.434, 4.304, 17.945], [9.113, 0.387, 17.862], [4.187, 5.533, 20.014], [7.563, 9.471, 18.407], [7.719, 5.221, 22.136], [7.715, 3.783, 23.666], [2.558, 8.734, 17.524], [0.719, 5.223, 22.141], [7.764, 4.252, 18.464], [9.259, 5.596, 17.931], [7.656, 7.976, 19.786], [0.597, 4.121, 18.087], [2.636, 1.997, 19.617], [0.677, 2.697, 19.656], [7.19, 4.461, 15.715], [2.466, 1.387, 21.656], [2.468, 9.359, 21.855], [9.48, 1.556, 19.564], [0.563, 8.111, 16.024], [0.628, 0.311, 16.455], [0.717, 10.473, 22.141], [5.971, 1.383, 21.656], [5.795, 6.926, 19.543], [2.465, 6.638, 21.658], [6.4, 2.879, 17.8], [4.219, 5.222, 22.137], [6.136, 5.476, 18.174], [4.22, 6.588, 23.611], [3.149, 0.867, 15.17], [9.468, 9.358, 21.85], [4.22, 3.781, 23.664], [3.998, 8.082, 19.729], [5.97, 9.356, 21.849], [6.068, 1.653, 19.544], [0.556, 0.107, 19.738], [7.856, 5.469, 20.068], [0.718, 1.341, 23.616], [7.771, 2.775, 19.904], [9.481, 6.896, 19.592], [2.469, 2.635, 23.241], [1.178, 5.956, 17.379], [7.717, 9.032, 23.666], [0.716, 9.033, 23.667], [5.846, 8.361, 18.02], [9.338, 2.945, 17.884], [2.462, 6.666, 19.4], [2.468, 7.886, 23.243], [4.219, 9.03, 23.665], [0.719, 3.783, 23.669], [9.259, 8.296, 17.894], [7.719, 1.34, 23.615], [2.841, 6.138, 14.506], [4.218, 1.339, 23.61], [2.469, 4.108, 21.852], [9.468, 1.386, 21.659], [5.969, 7.884, 23.239], [9.468, 7.884, 23.239], [3.618, 6.217, 17.597], [7.955, 1.708, 13.794], [2.309, 7.031, 16.173], [5.95, 0.29, 18.05], [7.798, 7.209, 15.348], [4.905, 0.885, 12.493], [0.964, 2.734, 16.588], [9.873, 1.661, 16.531], [4.218, 0.338, 20.035], [6.293, 1.855, 14.693], [2.065, 1.324, 16.404], [7.69, 2.945, 12.559], [6.309, 2.985, 16.025], [6.937, 5.757, 14.252], [4.329, 1.91, 14.071], [8.805, 1.941, 15.266], [2.852, 0.89, 17.959], [0.792, 7.928, 19.439], [9.522, 6.84, 16.211], [2.541, 3.789, 18.462], [4.564, 3.399, 16.17], [10.215, 5.441, 15.004]]}, "structure_after_r2SCAN": {"cell_angstrom": [10.5, 10.5, 29.0], "elements": "Si Si Si Si O Si O O O O O O O O Si O Si O O O O Si Si O Si O Si Si O Si O Si O O Si O O Si Si O Si O O O Si O Si O O O O O O O O Si O O O Si O O O O O O Si O O O Si O O O O Hf Hf Hf O O Hf O Hf O Hf O O Hf O O Hf Hf O O Hf Hf O O Hf Hf O O O O Hf O O Hf O Hf O O Hf O O O O O O O Hf O O O O Hf Hf O O O O O Hf Hf O O O O O O O O Hf Hf O Al Zr O O O O Al O O Al O Al Zr Zr O O O Zr O O O", "tags": "1011010101001010100110011001000000101001000111001101111100101101010111101222222221111221111221211111112211122121212122121112112122111222121222221111111111111111111111", "positions_angstrom": [[5.785, 0.165, 11.299], [0.029, 0.477, 6.322], [3.416, 4.741, 13.285], [2.401, 1.874, 10.147], [0.359, 4.674, 5.683], [7.343, 2.741, 11.068], [9.82, 3.483, 7.705], [8.582, 0.348, 12.76], [0.684, 6.24, 7.893], [6.658, 9.36, 11.706], [0.181, 1.954, 5.671], [3.672, 9.9, 7.974], [10.282, 7.373, 10.232], [10.15, 7.222, 5.694], [4.769, 3.796, 9.625], [7.643, 7.976, 5.772], [10.343, 6.094, 9.254], [6.54, 6.491, 7.57], [8.519, 3.264, 5.402], [4.966, 10.429, 9.96], [1.038, 8.936, 11.909], [5.299, 6.483, 8.582], [2.772, 0.63, 7.373], [5.023, 5.067, 13.284], [8.258, 9.708, 11.682], [7.267, 3.893, 7.624], [9.726, 9.904, 8.843], [1.216, 4.188, 11.36], [4.418, 3.445, 8.074], [9.18, 8.419, 6.199], [9.658, 9.838, 5.523], [4.358, 3.107, 6.503], [4.987, 6.878, 5.491], [2.139, 1.494, 8.601], [9.971, 5.294, 13.264], [1.559, 10.446, 6.531], [6.966, 1.193, 10.879], [0.732, 6.16, 6.263], [6.57, 6.749, 5.982], [5.289, 7.993, 9.15], [3.713, 6.039, 6.154], [9.44, 8.628, 7.818], [3.912, 6.239, 7.758], [6.035, 3.453, 10.533], [4.226, 9.177, 9.293], [2.985, 8.616, 10.17], [8.556, 4.02, 8.579], [9.779, 0.637, 7.767], [3.19, 3.165, 13.574], [0.294, 6.621, 12.819], [2.232, 6.563, 5.761], [1.199, 2.686, 10.799], [5.048, 5.405, 9.741], [8.966, 8.36, 12.227], [8.486, 3.202, 9.999], [10.395, 7.796, 11.795], [7.074, 5.351, 5.331], [8.817, 5.601, 8.902], [8.435, 5.445, 12.817], [9.993, 3.36, 6.094], [0.642, 5.022, 10.13], [2.579, 4.94, 11.889], [3.708, 4.437, 5.806], [0.739, 9.777, 9.409], [3.584, 1.677, 6.414], [0.18, 4.034, 12.593], [7.146, 3.866, 6.0], [3.653, 2.879, 10.359], [2.429, 0.507, 11.012], [8.763, 9.966, 10.125], [1.77, 9.582, 10.628], [5.812, 2.971, 5.77], [0.45, 4.767, 19.909], [0.497, 5.909, 23.56], [7.501, 5.909, 23.552], [4.0, 9.79, 22.082], [5.749, 1.955, 23.182], [7.5, 9.792, 22.084], [5.75, 3.425, 21.79], [9.252, 5.954, 21.597], [9.249, 1.954, 23.189], [7.494, -0.486, 19.966], [3.962, 8.978, 18.335], [4.311, 2.254, 19.494], [0.264, 8.775, 17.823], [5.751, 5.953, 21.597], [9.25, 3.426, 21.798], [4.235, 3.691, 17.862], [8.898, -0.275, 17.786], [3.963, 4.878, 19.963], [7.316, 8.804, 18.366], [7.5, 4.54, 22.079], [7.496, 3.102, 23.61], [2.356, 8.152, 17.369], [0.5, 4.542, 22.085], [7.577, 3.583, 18.436], [9.056, 4.934, 17.874], [7.398, 7.297, 19.743], [0.411, 3.469, 18.048], [2.464, 1.367, 19.573], [0.498, 2.018, 19.609], [7.1, 3.906, 15.632], [2.246, 0.706, 21.6], [2.249, 8.678, 21.798], [9.296, 0.868, 19.515], [0.27, 7.492, 16.084], [0.426, -0.285, 16.391], [0.498, 9.792, 22.085], [5.752, 0.702, 21.599], [5.514, 6.291, 19.489], [2.246, 5.956, 21.601], [6.218, 2.239, 17.719], [4.0, 4.541, 22.081], [5.935, 4.815, 18.179], [4.001, 5.907, 23.555], [2.97, 0.389, 15.09], [9.249, 8.677, 21.793], [4.0, 3.1, 23.608], [3.719, 7.43, 19.643], [5.75, 8.674, 21.793], [5.864, 1.0, 19.478], [0.297, -0.589, 19.706], [7.707, 4.777, 20.029], [0.499, 0.66, 23.56], [7.561, 2.093, 19.859], [9.248, 6.236, 19.544], [2.25, 1.954, 23.185], [1.019, 5.298, 17.396], [7.498, 8.351, 23.61], [0.496, 8.352, 23.61], [5.599, 7.711, 17.977], [9.161, 2.282, 17.883], [2.211, 5.953, 19.328], [2.248, 7.205, 23.186], [4.0, 8.349, 23.609], [0.5, 3.102, 23.612], [8.977, 7.634, 17.863], [7.5, 0.659, 23.559], [2.779, 5.68, 14.472], [3.999, 0.658, 23.554], [2.25, 3.427, 21.796], [9.249, 0.705, 21.603], [5.75, 7.203, 23.182], [9.249, 7.203, 23.183], [3.425, 5.594, 17.541], [7.823, 1.502, 13.777], [2.058, 6.425, 16.124], [5.722, -0.355, 17.99], [7.544, 6.548, 15.211], [4.794, 0.657, 12.446], [0.78, 2.135, 16.533], [9.679, 1.06, 16.498], [3.994, -0.312, 19.979], [6.155, 1.425, 14.564], [1.865, 0.721, 16.338], [7.523, 2.959, 12.701], [6.205, 2.448, 15.961], [6.895, 5.025, 13.978], [4.129, 1.538, 14.069], [8.585, 1.53, 15.314], [2.649, 0.293, 17.9], [0.574, 7.251, 19.314], [9.167, 6.22, 16.182], [2.355, 3.178, 18.443], [4.435, 2.847, 16.051], [10.116, 5.101, 14.875]]}, "run_times": ["melt and quench of 2 cells with the learned potential PET-MAD, 64 runs (166 atoms): 2,160 to 4,729 s each on 4 vCPUs (Intel Xeon).", "r²SCAN relaxation, 128 runs (166 atoms): 83 to 837 s each on 16 vCPUs (AMD EPYC, Intel Xeon).", "HSE06 single point, 4 runs (166 atoms): 379 to 714 s each on 16 vCPUs (AMD EPYC, Intel Xeon)."]}